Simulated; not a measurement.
{"formula": "K3LaAc2Te6", "space_group": "C2/m", "property": "orbital make-up of the electronic states", "method": {"name": "r²SCAN+rVV10, with Löwdin's projections of the states", "program": "our DFT code", "known_error": "In our tests on 61 crystals, our DFT code and VASP agreed within 0.05 eV on a centre and 1 point on a share nine times in ten, but another choice of orbitals often changes a share by 10 to 60% of itself, and typically moves a centre by 0.1 eV, or by 0.3 for an early metal's d and 0.7 for a metal's p."}, "notes": ["Our DFT code projects the states on free atoms' orbitals, made orthogonal by Löwdin's method, and our own script averages over energy, so counts and shares are approximate.", "A shell's centre is the mean energy of the middle 80% of its filled states, over all its element's atoms, and its marks are the means around their 10% and 90% points. Its count includes its share of the bonds, so a formally empty shell has one too.", "Energies are from the valence-band top, and states are counted down to −12 eV, or −17 for K 3p, La 5d, Ac 6d, Te 5s and Te 5p. A shell may have gaps between its marks, so its centre is a mean and needn't be a level. Weight in a distant band can pull a mark far out, and the centre too.", "The shares of the highest filled and the lowest empty state are means over any states that are degenerate with them. Those within 0.3 eV can differ, since a flatter band nearby can outweigh that state.", "The rest of the states lies in shells that aren't named, such as most elements' outer s, or in no orbital, as between the atoms. Most metals' empty p shells aren't projected on, so their neighbours' counts and shares take in part of that weight.", "The d shells of La and Ac are wide enough to take in part of the neighbours' states, so their weight in the filled states can be too high.", "The f shell of La is empty in the free atom, so its count is mixed in from other states, and its weight in the filled states depends much on the projection.", "The f shell of Ac is empty in the free atom, so its count is mixed in from other states, and its weight in the filled states depends much on the projection.", "These states are calculated without spin–orbit coupling, which would split Te 5p.", "The remaining notes are on the crystal's structure and ground state.", "The gap in r²SCAN+rVV10 is typically 20 to 30% too narrow, by our tests.", "With spin–orbit coupling a gap in r²SCAN+rVV10 is usually too narrow, so it needn't be nearer the real one than the gap without."], "values": {"filled_shells": {"K 3p": {"electrons_per_atom": 6.0, "centre_eV": -13.26, "lower_mark_eV": -13.3, "upper_mark_eV": -13.2}, "La 5d": {"electrons_per_atom": 1.8, "centre_eV": null, "lower_mark_eV": null, "upper_mark_eV": -0.8}, "La 4f": {"electrons_per_atom": 0.2, "centre_eV": -0.6, "lower_mark_eV": -2.5, "upper_mark_eV": -0.2}, "Ac 6d": {"electrons_per_atom": 1.8, "centre_eV": null, "lower_mark_eV": null, "upper_mark_eV": -0.8}, "Ac 5f": {"electrons_per_atom": 0.4, "centre_eV": -1.74, "lower_mark_eV": -9.3, "upper_mark_eV": -0.3}, "Te 5s": {"electrons_per_atom": 1.7, "centre_eV": -9.48, "lower_mark_eV": -9.8, "upper_mark_eV": -9.3}, "Te 5p": {"electrons_per_atom": 4.8, "centre_eV": -1.1, "lower_mark_eV": -2.0, "upper_mark_eV": -0.4}}, "shares_within_0.3_eV_of_the_valence_band_top_percent": {"Te 5p": 89, "Ac 5f": 5, "La 4f": 2, "Ac 6d": 2, "La 5d": 1, "the rest": 2}, "shares_within_0.3_eV_of_the_conduction_band_bottom_percent": {"Ac 6d": 44, "La 5d": 32, "Te 5p": 8, "La 4f": 2, "Ac 5f": 1, "the rest": 13}, "shares_of_the_highest_filled_state_percent": {"Te 5p": 89, "Ac 5f": 7, "La 4f": 3, "the rest": 1}, "shares_of_the_lowest_empty_state_percent": {"Ac 6d": 50, "La 5d": 29, "Te 5p": 7, "the rest": 14}}, "structure": {"cell": {"a": 21.26, "b": 4.776, "c": 9.795, "beta": 105.31}, "sites": [["K", "2a", 0, 0, 0], ["K", "4i", 0.3325, 0, 0.6658], ["La", "2c", 0, 0, 0.5], ["Ac", "4i", 0.3345, 0, 0.1683], ["Te", "4i", 0.1587, 0, 0.5921], ["Te", "4i", 0.1715, 0, 0.0721], ["Te", "4i", 0.4964, 0, 0.2711]], "relaxed_in": "r²SCAN+rVV10", "starting_structure": "a calculated one from the Alexandria database"}, "ground_state": {"method": "r²SCAN+rVV10", "program": "our DFT code", "energy_above_hull_meV_per_atom": 2, "magnetic_order": "none"}, "notes_on_the_results": {"notes": ["Part of La 5d lies far down, among the s bands, which pull its lower mark down to −7.9 eV, and can pull its centre too, which comes out at −1.84 eV, so neither is given as a value.", "Part of Ac 6d lies far down, among the s bands, which pull its lower mark down to −9.5 eV, and can pull its centre too, which comes out at −2.30 eV, so neither is given as a value.", "The highest energy at which K 3p holds most of the states is −13.19 eV, and the next band begins 3.15 eV above that."]}, "run_times": {"this_property": ["Our DFT code, r²SCAN+rVV10 single point with density of states (12 atoms, 108 k-points, 864-point k-mesh for the density of states): 2.6 min on 16 vCPUs (Intel Xeon)."]}}